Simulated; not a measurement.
{"material": "amorphous SiO₂/largely crystalline HfO₂ with an oxide layer of 50% Nb and 50% Sc", "family": "dipole layers between amorphous silica and largely crystalline hafnia", "design": {"dopant": "Sc", "codopant": "Nb", "share": 50}, "added_cations_1e14_per_cm2": {"Nb": 3.63, "Sc": 3.63}, "method": "Learned potentials made this structure. NEP89 quenched the two films, and PET-MAD relaxed them, and then, with every mass set to 25 u, melted the middle of the stack at 5000 K, held it at 3200 K for 4.5 ps, cooled it to 1400 K in 9 ps and then to 100 K, and relaxed it. r²SCAN at 500 eV (PAW, Γ point, dipole correction) then relaxed it for up to 12 steps, towards 0.12 eV/Å. Atoms tagged 0 stayed where the potentials put them, and those tagged 2 moved as one body. The undoped stacks' and crystalline oxides' values were calculated beforehand in the DFT code, with the same PAW files. A threshold shift is the vacuum step of a blank, which is the same stack with a layer of HfO₂, less this stack's.", "check_against_measurements": "This method missed its check: for six elements, differences between mean shifts were 0.32 V off, where 0.25 was allowed and predicting no change gives 0.44. That supports a large change's direction, and not its size. The other quantities are unchecked. No measured shift was compared for Nb. Measured with Sc alone, in other stacks: −0.05 V for a whole film of its oxide, with fixed charge taken out (Adachi et al., ECS Transactions 11(4), 157, 2007).", "limits": "There is no silicon channel, gate metal or fixed charge, and the layer was put at the interface by hand. The potentials have no explicit long-range electrostatics. PET-MAD's energies favour large dipoles more than r²SCAN's do, so it probably exaggerates differences between layers. The slab's free faces can set its gap. The melt's height is fixed by an assumed volume for each oxide, which the added thickness mostly repeats.", "note": "This is one small glass. Its step scatters from glass to glass by 0.6 to 1.2 V, depending on the layer, so only the mean of many is a prediction. A state's shares are as the DFT code divides it among the atoms, and another division would give other shares.", "zero_of_the_shifts": "The blank only adds HfO₂ to HfO₂, which should shift nothing, yet its vacuum step lies 0.26 ± 0.05 V from that of the stack with no layer, for an unknown cause. So the zero of these shifts is unsure by about that much, and those from the blank were mostly more negative than the measured ones. This layer's mean shift is negative from the blank and positive from the stack with no layer, so the calculation doesn't show which way it moves a threshold.", "threshold_shift_of_all_cells_V": {"mean": -0.1, "standard_error": 0.065, "cells": 128, "mean_from_the_stack_with_no_layer": 0.164}, "r2SCAN": {"vacuum_step_hafnia_less_silica_eV": -0.351, "slab_gap_eV": 2.996, "highest_filled_state_shares": {"Si": 0.0, "O": 0.95, "Hf": 0.05, "Nb": 0.0, "Sc": 0.0}, "lowest_empty_state_shares": {"Si": 0.02, "O": 0.3, "Hf": 0.03, "Nb": 0.64, "Sc": 0.01}, "threshold_shift_V": -1.122, "largest_force_left_eV_per_angstrom": 0.088, "dopants": {"Nb": {"effective_coordination_number": 5.24, "oxygen_bond_angstrom": 1.957, "share_of_its_oxygens_on_Si": 0.15, "share_of_its_oxygens_on_Hf": 0.8}, "Sc": {"effective_coordination_number": 5.0, "oxygen_bond_angstrom": 2.095, "share_of_its_oxygens_on_Si": 0.12, "share_of_its_oxygens_on_Hf": 0.81}}, "Si_O_Si_bridges": 45, "oxygens_on_one_Si": 6, "O_O_bonds": 0}, "structure_from_the_learned_potentials": {"cell_angstrom": [10.5, 10.5, 29.0], "elements": "Si Si O O O O O Si O O Si O O O Si O O O Si O O Si Si O O O O Si O O O O Si O Si O Si O Si O O O O O Si O Si Si Si O O Si Si O O O O O O Si O O O O O Si O Si Si O Si O O O O Hf O Hf Hf Hf O O O O O O Hf Hf Hf O O O Hf Hf Hf O O O O O Hf O O O O Hf Hf O O Hf O Hf O O O Hf Hf O O O Hf Hf O O Hf O Hf Hf O Hf O Hf O O O O O O O O O O O O O Nb O O Sc O Nb O O O Nb O O Sc O O Sc Nb O O O O Sc O", "tags": "000111010100000011001001000110110001111011011111100000000101101100010110222122122112112112122112112122221111222212121212121111222122111111112222111111111111111111111111", "positions_angstrom": [[7.484, 8.54, 6.176], [7.099, 0.85, 6.164], [1.597, 6.34, 5.833], [5.584, 0.644, 11.899], [5.525, 4.475, 12.122], [9.202, 8.086, 11.368], [4.735, 9.194, 8.842], [3.296, 8.736, 11.742], [6.748, 2.186, 5.298], [9.929, 2.392, 11.488], [2.865, 2.581, 6.3], [6.34, 3.605, 7.408], [8.898, 7.745, 6.222], [1.711, 3.65, 5.864], [1.023, 4.974, 6.475], [5.766, 0.5, 7.064], [2.868, 5.03, 12.253], [8.065, 5.163, 11.984], [5.43, 6.338, 5.939], [4.28, 2.982, 5.66], [7.163, 2.616, 11.099], [6.027, 9.98, 8.314], [9.657, 0.68, 7.994], [9.69, 1.134, 13.992], [5.428, 6.012, 7.554], [2.886, 7.628, 7.79], [1.308, 4.886, 8.077], [4.025, 4.017, 11.764], [1.544, 6.306, 10.272], [9.919, 5.189, 6.283], [6.599, 0.485, 9.464], [0.32, 5.964, 12.469], [6.574, 5.019, 8.191], [10.076, 2.051, 8.789], [5.82, 3.424, 5.867], [1.588, 2.871, 10.128], [6.874, 1.042, 10.938], [3.86, 2.503, 12.477], [1.786, 6.213, 11.884], [6.456, 7.503, 5.509], [3.645, 1.252, 10.142], [10.059, 4.553, 9.845], [7.07, 8.876, 7.724], [4.859, 8.344, 11.897], [6.919, 4.286, 11.278], [6.603, 4.804, 9.772], [0.037, 1.292, 12.592], [3.971, 1.056, 11.707], [9.325, 9.638, 10.892], [3.097, 2.569, 7.9], [2.08, 8.963, 5.704], [1.762, 10.338, 6.534], [2.645, 7.499, 6.185], [8.332, 1.097, 7.184], [2.472, 10.2, 7.978], [7.482, 9.965, 5.364], [10.321, 6.966, 8.234], [2.692, 8.812, 10.24], [4.007, 6.961, 5.496], [0.507, 5.743, 9.18], [3.241, 10.273, 12.364], [2.395, 1.121, 5.78], [9.408, 10.084, 9.284], [3.952, 3.801, 10.15], [0.201, 0.15, 6.864], [9.241, 6.435, 7.112], [7.943, 5.784, 7.804], [10.478, 2.971, 10.073], [3.154, 8.936, 8.712], [10.483, 10.381, 11.728], [3.031, 2.635, 9.486], [5.884, 4.93, 5.211], [5.511, 4.271, 21.772], [5.513, 7.771, 21.766], [8.038, 0.778, 21.966], [0.66, 7.579, 19.347], [8.035, 7.776, 21.963], [4.254, 0.771, 23.349], [5.119, 4.175, 16.294], [9.504, 4.274, 23.361], [2.784, 7.768, 21.956], [6.396, 3.969, 17.867], [4.342, 6.063, 19.64], [0.264, 0.784, 21.768], [4.486, 2.393, 15.465], [1.493, 5.915, 20.124], [4.256, 4.269, 23.355], [9.654, 8.082, 16.286], [6.328, 9.11, 12.945], [5.544, 2.523, 23.729], [6.619, 2.505, 20.091], [0.26, 4.271, 21.778], [9.504, 7.774, 23.35], [7.454, 9.58, 18.285], [0.084, 4.372, 19.633], [3.105, 2.517, 23.784], [3.839, 3.924, 17.869], [0.278, 9.774, 16.367], [0.296, 9.526, 23.712], [5.042, 6.119, 16.012], [1.672, 9.522, 22.245], [0.262, 7.77, 21.768], [2.788, 0.774, 21.959], [3.105, 9.519, 23.77], [8.991, 8.234, 18.667], [0.026, 0.871, 19.69], [5.195, 4.326, 19.635], [3.996, 2.597, 19.962], [8.354, 6.029, 23.783], [9.508, 0.775, 23.353], [5.515, 0.781, 21.77], [1.668, 2.521, 22.258], [2.378, 7.619, 12.458], [5.544, 9.522, 23.717], [1.275, 2.286, 15.663], [6.92, 6.024, 22.255], [5.113, 0.783, 19.705], [8.036, 4.274, 21.975], [3.678, 0.976, 18.005], [3.106, 6.024, 23.781], [4.437, 7.992, 19.152], [6.923, 9.526, 22.253], [1.417, 2.49, 20.159], [6.529, 7.559, 18.363], [10.224, 1.23, 15.921], [8.895, 4.532, 18.13], [4.253, 7.769, 23.345], [1.668, 6.018, 22.257], [8.357, 9.525, 23.781], [7.876, 2.495, 18.49], [0.295, 6.026, 23.729], [6.92, 2.525, 22.26], [7.322, 7.52, 13.351], [4.045, 9.676, 20.085], [8.917, 0.568, 18.444], [8.062, 6.395, 16.61], [1.24, 3.876, 18.092], [9.282, 5.099, 14.481], [0.894, 9.559, 19.946], [9.747, 7.643, 14.336], [8.356, 2.524, 23.789], [5.544, 6.023, 23.721], [0.296, 2.521, 23.732], [2.785, 4.27, 21.972], [8.809, 2.594, 16.5], [8.087, 6.333, 18.729], [6.399, 0.959, 17.902], [9.557, 6.168, 19.913], [2.241, 9.952, 17.381], [6.952, 5.601, 20.028], [2.572, 2.611, 18.529], [2.562, 8.165, 18.381], [7.876, 10.356, 11.57], [0.302, 6.993, 17.447], [8.436, 4.522, 15.94], [5.682, 9.504, 14.71], [3.076, 10.5, 15.629], [4.934, 0.408, 16.276], [6.853, 4.101, 15.192], [9.388, 2.654, 19.824], [6.114, 7.769, 16.171], [9.076, 6.655, 12.893], [6.686, 9.826, 20.086], [1.527, 1.649, 12.971], [1.145, 1.132, 18.023], [5.06, 9.138, 17.389], [2.728, 1.697, 14.552], [7.845, 9.053, 16.329]]}, "structure_after_r2SCAN": {"cell_angstrom": [10.5, 10.5, 29.0], "elements": "Si Si O O O O O Si O O Si O O O Si O O O Si O O Si Si O O O O Si O O O O Si O Si O Si O Si O O O O O Si O Si Si Si O O Si Si O O O O O O Si O O O O O Si O Si Si O Si O O O O Hf O Hf Hf Hf O O O O O O Hf Hf Hf O O O Hf Hf Hf O O O O O Hf O O O O Hf Hf O O Hf O Hf O O O Hf Hf O O O Hf Hf O O Hf O Hf Hf O Hf O Hf O O O O O O O O O O O O O Nb O O Sc O Nb O O O Nb O O Sc O O Sc Nb O O O O Sc O", "tags": "000111010100000011001001000110110001111011011111100000000101101100010110222122122112112112122112112122221111222212121212121111222122111111112222111111111111111111111111", "positions_angstrom": [[7.484, 8.54, 6.176], [7.099, 0.85, 6.164], [1.597, 6.34, 5.833], [5.499, 0.705, 11.827], [5.444, 4.548, 12.093], [9.077, 8.13, 11.219], [4.735, 9.194, 8.842], [3.25, 8.755, 11.701], [6.748, 2.186, 5.298], [9.794, 2.442, 11.401], [2.865, 2.581, 6.3], [6.34, 3.605, 7.408], [8.898, 7.745, 6.222], [1.711, 3.65, 5.864], [1.023, 4.974, 6.475], [5.766, 0.5, 7.064], [2.785, 5.031, 12.266], [7.995, 5.241, 11.929], [5.43, 6.338, 5.939], [4.28, 2.982, 5.66], [7.072, 2.682, 11.085], [6.027, 9.98, 8.314], [9.657, 0.68, 7.994], [9.556, 1.281, 13.869], [5.428, 6.012, 7.554], [2.886, 7.628, 7.79], [1.308, 4.886, 8.077], [3.96, 4.067, 11.718], [1.557, 6.296, 10.255], [9.919, 5.189, 6.283], [6.568, 0.528, 9.433], [0.248, 6.068, 12.41], [6.574, 5.019, 8.191], [10.076, 2.051, 8.789], [5.82, 3.424, 5.867], [1.541, 2.944, 10.112], [6.802, 1.114, 10.902], [3.782, 2.549, 12.401], [1.737, 6.245, 11.876], [6.456, 7.503, 5.509], [3.567, 1.286, 10.108], [10.013, 4.591, 9.798], [7.07, 8.876, 7.724], [4.821, 8.384, 11.742], [6.848, 4.349, 11.272], [6.542, 4.843, 9.762], [-0.085, 1.351, 12.49], [3.875, 1.083, 11.671], [9.237, 9.686, 10.83], [3.097, 2.569, 7.9], [2.08, 8.963, 5.704], [1.762, 10.338, 6.534], [2.645, 7.499, 6.185], [8.332, 1.097, 7.184], [2.472, 10.2, 7.978], [7.482, 9.965, 5.364], [10.321, 6.966, 8.234], [2.623, 8.814, 10.208], [4.007, 6.961, 5.496], [0.504, 5.754, 9.172], [3.173, 10.284, 12.304], [2.395, 1.121, 5.78], [9.358, 10.092, 9.232], [3.897, 3.862, 10.107], [0.201, 0.15, 6.864], [9.241, 6.435, 7.112], [7.943, 5.784, 7.804], [10.434, 3.019, 10.036], [3.154, 8.936, 8.712], [10.38, 10.414, 11.68], [2.978, 2.679, 9.475], [5.884, 4.93, 5.211], [5.129, 4.741, 21.377], [5.132, 8.241, 21.37], [7.657, 1.248, 21.571], [0.356, 8.021, 19.017], [7.654, 8.246, 21.568], [3.873, 1.241, 22.954], [4.857, 4.573, 15.89], [9.122, 4.743, 22.966], [2.403, 8.238, 21.561], [6.118, 4.386, 17.46], [4.026, 6.512, 19.269], [-0.118, 1.254, 21.373], [4.28, 2.747, 15.15], [1.159, 6.343, 19.745], [3.874, 4.739, 22.96], [9.398, 8.493, 15.997], [6.254, 9.202, 12.786], [5.163, 2.993, 23.334], [6.252, 2.963, 19.703], [-0.122, 4.741, 21.383], [9.123, 8.244, 22.955], [7.149, 10.008, 17.931], [-0.252, 4.82, 19.257], [2.723, 2.987, 23.389], [3.546, 4.385, 17.453], [0.066, 10.115, 16.179], [-0.086, 9.996, 23.317], [4.764, 6.504, 15.601], [1.291, 9.992, 21.85], [-0.12, 8.24, 21.372], [2.407, 1.244, 21.564], [2.724, 9.989, 23.375], [8.682, 8.682, 18.355], [-0.278, 1.331, 19.32], [4.866, 4.784, 19.233], [3.629, 3.091, 19.576], [7.973, 6.499, 23.388], [9.126, 1.245, 22.957], [5.133, 1.251, 21.375], [1.287, 2.991, 21.863], [2.378, 7.626, 12.446], [5.162, 9.992, 23.322], [1.0, 2.734, 15.381], [6.539, 6.494, 21.859], [4.751, 1.262, 19.313], [7.654, 4.744, 21.58], [3.386, 1.466, 17.626], [2.724, 6.494, 23.385], [4.17, 8.463, 18.902], [6.541, 9.996, 21.858], [1.078, 2.957, 19.757], [6.229, 8.009, 18.043], [10.016, 1.609, 15.8], [8.576, 4.958, 17.826], [3.871, 8.238, 22.949], [1.286, 6.488, 21.862], [7.975, 9.995, 23.386], [7.551, 2.902, 18.148], [-0.087, 6.496, 23.334], [6.539, 2.995, 21.865], [7.215, 7.619, 13.285], [3.616, 10.204, 19.669], [8.637, 0.989, 18.053], [7.733, 6.808, 16.316], [0.907, 4.332, 17.697], [9.184, 5.43, 14.372], [0.604, 10.028, 19.558], [9.66, 7.971, 14.084], [7.975, 2.994, 23.393], [5.162, 6.493, 23.326], [-0.085, 2.991, 23.336], [2.403, 4.74, 21.577], [8.544, 2.992, 16.209], [7.792, 6.789, 18.4], [6.103, 1.377, 17.53], [9.22, 6.606, 19.614], [2.026, 10.338, 17.159], [6.614, 6.032, 19.637], [2.255, 3.099, 18.118], [2.272, 8.53, 18.093], [7.802, 10.419, 11.518], [-0.08, 7.316, 17.18], [8.14, 4.905, 15.716], [5.445, 9.71, 14.439], [2.817, 10.882, 15.356], [4.687, 0.767, 15.936], [6.624, 4.51, 14.825], [9.056, 3.077, 19.463], [5.826, 8.114, 15.882], [8.99, 6.798, 12.793], [6.279, 10.247, 19.697], [1.43, 1.711, 12.74], [0.844, 1.578, 17.649], [4.734, 9.553, 17.094], [2.484, 2.084, 14.353], [7.585, 9.465, 16.0]]}, "run_times": ["melt and quench of 2 cells with the learned potential PET-MAD, 64 runs (168 atoms): 2,104 to 5,550 s each on 4 vCPUs (AMD EPYC, Intel Xeon).", "r²SCAN relaxation, 128 runs (168 atoms): 101 to 1,248 s each on 16 vCPUs (AMD EPYC, Intel Xeon).", "HSE06 single point, 4 runs (168 atoms): 422 to 907 s each on 16 vCPUs (AMD EPYC, Intel Xeon)."]}